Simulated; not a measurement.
{"formula": "Ba8IrPtAu2", "space_group": "P2/m", "property": "surface energy and work function", "of": {"face": "(1 0 -1)", "termination": "2 Ba, with 2 Ba at 1.95 Å and IrPtAu2 at 2.07 Å beneath it as cut"}, "method": {"name": "r²SCAN on a slab", "program": "dft", "known_error": "In our r²SCAN tests, work functions were 0.2 eV too low on average and up to 0.7 (37 faces of 16 crystals), and five elements' mean surface energies within 21% of measurement; compounds' are untested."}, "notes": ["The surface stress is rough: in our test on one face of a metal, it went from 0.8 to 1.9 N/m with the mesh and the thickness.", "The cut breaks 4.0 Ba–Au (3.36 Å) bonds per nm², for the two new faces together.", "The slab is bare and stoichiometric. A learned potential (PET-OMat) chose its cut and starting positions, from which r²SCAN relaxed it. A reconstruction may have been missed, and no other thickness was tried.", "The values leave out spin–orbit coupling."], "caution": "Some of these results are doubtful; see the notes after them.", "structure": {"cell": {"a": 7.589, "b": 9.416, "c": 7.656, "beta": 90.67}, "sites": [["Ba", "2m", 0.2726, 0, 0.2946], ["Ba", "2n", 0.2804, 0.5, 0.3019], ["Ba", "4o", 0.2005, 0.2432, 0.8195], ["Ir", "1a", 0, 0, 0], ["Pt", "1b", 0, 0.5, 0], ["Au", "2l", 0.5, 0.2483, 0.5]], "relaxed_in": "r²SCAN", "starting_structure": "a calculated one from the Alexandria database", "slab": {"atoms": 24, "thickness_A": 10.8, "surface_cell": {"a": 9.42, "b": 10.72, "gamma": 90.0}}}, "values": {"surface_energy_J_per_m2": 0.37, "work_function_eV": 2.46, "tensile_surface_stress_averaged_over_directions_N_per_m": 0.2, "outer_atoms_move_out_from_slab_middle_A": {"Ba": -0.1}}, "ground_state": {"method": "r²SCAN", "program": "dft", "energy_above_hull_meV_per_atom": 0, "magnetic_order": "none"}, "notes_on_the_results": {"notes": ["The atoms of so soft a crystal can stay where the learned potential left them, with forces under the limit, so the outer atoms' moves are unsure."]}, "run_times": {"this_property": ["The learned potential PET-OMat, first guess at the structure, which DFT may not use (12 atoms): 9 s on 4 vCPUs (AMD EPYC).", "The learned potential PET-OMat, screening and relaxations of candidate slabs, 3 runs (at most 112 atoms): from 48 s (1 face) to 2.4 min (13 faces) on 16 vCPUs, summing to 4.2 min.", "r²SCAN relaxation in a fixed cell, 5 runs (cell with vacuum): from 94 s (24 atoms, 20 k-points, 5 steps) to 2.9 min (24 atoms, 20 k-points, 8 steps) on 16 vCPUs (Intel Xeon), summing to 9.8 min.", "r²SCAN single point, 9 runs: from 38 s (12 atoms, 448 k-points) to 3.0 min (48 atoms, 32 k-points, cell with vacuum) on 16 vCPUs (Intel Xeon), summing to 13 min.", "Together these used 7.3 vCPU-hours.", "These runs were for 5 cuts of its faces together."]}}